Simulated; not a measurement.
{"formula": "NiRuGe", "space_group": "Cm", "property": "relaxed structure and formation energy", "method": {"name": "r²SCAN", "program": "dft", "known_error": "On alloys and other crystals with few anions or none in our tests, it missed measured formation enthalpies by 0.05 eV per atom and volumes by 1.5% on average. Its competing phases and elements may have used any of our builds. Put on one zero, their energies agreed within 0.13 meV per atom in nine of ten, but about one magnetic run in fifty ended in another state."}, "notes": ["DFT took every step of the relaxation. No distortion of lower symmetry was looked for, except any that an order of spins or orbitals brings, so the crystal may be unstable against one.", "The hull is built from a list of measured and predicted phases of these elements, in the same method. Most of those were relaxed by a learned potential and then loosely by DFT, which in a few left the potential's cell as it was.", "In our tests the cohesive energies of 22 transition metals missed by 0.4 eV per atom on average, and a compound carries its elements' errors in proportion.", "The states at the Fermi level are averaged over about 0.1 eV.", "A label such as Ni1 counts that element's sites, in the structure's order.", "The formation energy is relative to ferromagnetic fcc Ni, hcp Ru and diamond Ge.", "Our list of phases has no other structure of this formula, so none was compared."], "caution": "Some of these results are doubtful; see the notes after them.", "values": {"formation_energy_eV_per_atom": -0.142, "energy_above_hull_meV_per_atom": 88, "cohesive_energy_eV_per_atom": 5.08, "band_gap_eV": 0.0, "states_at_fermi_level_per_eV_per_atom": 0.65, "unenhanced_sommerfeld_coefficient_mJ_per_K2_per_mol_of_atoms": 1.53, "density_g_per_cm3": 10.08, "volume_Å3_per_atom": 12.77, "magnetic_order": "none", "dimensions_of_bonding": 3, "is_polar": true, "nearest_neighbours_Å": {"Ni–Ge": 2.39, "Ru–Ge": 2.43, "Ni–Ni": 2.5}, "neighbours": {"Ni1": "5 Ge at 2.39 to 2.78 Å, 3 Ni (1 at 2.50 and 2 at 2.59 Å) and 4 Ru (2 at 2.67 and 2 at 2.81 Å) [cuboctahedron]", "Ni2": "3 Ni (1 at 2.50 and 2 at 2.59 Å), 4 Ge (2 at 2.53 and 2 at 2.63 Å) and 5 Ru at 2.56 to 2.69 Å [cuboctahedron]", "Ru1": "6 Ge (5 at 2.45 to 2.72 and 1 at 3.08 Å), 4 Ni (1 at 2.56, 1 at 2.64 and 2 at 2.67 Å) and 3 Ru (2 at 2.88 and 1 at 2.90 Å)", "Ru2": "5 Ge at 2.43 to 2.63 Å, 5 Ni (1 at 2.59, 2 at 2.69 and 2 at 2.81 Å) and 3 Ru (2 at 2.88 and 1 at 2.90 Å)", "Ge1": "5 Ni (1 at 2.48, 2 at 2.51 and 2 at 2.53 Å) and 5 Ru at 2.54 to 2.72 Å", "Ge2": "4 Ni (1 at 2.39, 2 at 2.63 and 1 at 2.78 Å) and 6 Ru (5 at 2.43 to 2.53 and 1 at 3.08 Å)"}, "shortest_distances_of_other_pairs_Å": {"Ge–Ge": 3.18}, "lowest_mixture_of_other_formulas": [{"formula": "Ni3Ge", "space_group": "Pm-3m", "share_of_atoms": 0.444, "formation_energy_eV_per_atom": -0.244, "structure_is_from": "the Materials Project"}, {"formula": "Ru2Ge3", "space_group": "Pbcn", "share_of_atoms": 0.37, "formation_energy_eV_per_atom": -0.326, "structure_is_from": "the Materials Project"}, {"formula": "Ru", "share_of_atoms": 0.185}], "energy_above_that_mixture_meV_per_atom": 88}, "structure": {"cell": {"a": 7.813, "b": 3.848, "c": 5.159, "beta": 99.07}, "sites": [["Ni", "2a", 0, 0, 0], ["Ni", "2a", 0.3192, 0, 0.1571], ["Ru", "2a", 0.3625, 0, 0.6746], ["Ru", "2a", 0.6434, 0, 0.3679], ["Ge", "2a", 0.6801, 0, 0.8831], ["Ge", "2a", 0.9717, 0, 0.4552]], "relaxed_in": "r²SCAN", "before_relaxation": {"source": "a calculated one from the Alexandria database", "space_group": "Cm", "cell": {"a": 7.874, "b": 3.897, "c": 5.216, "beta": 99.06}, "sites": [["Ni", "2a", 0, 0, 0], ["Ni", "2a", 0.3193, 0, 0.1576], ["Ru", "2a", 0.3615, 0, 0.6748], ["Ru", "2a", 0.6447, 0, 0.3679], ["Ge", "2a", 0.6802, 0, 0.883], ["Ge", "2a", 0.9737, 0, 0.458]]}}, "notes_on_the_results": {"notes": ["Started from a learned potential's guess instead, DFT relaxes the crystal into another form, which isn't clearly lower.", "No lower state came from starting with parallel or opposed spins."]}, "run_times": {"relaxation_and_ground_state": ["The learned potential PET-OMat, first guess at the structure, which DFT may not use (6 atoms): 9 s on 4 vCPUs (Intel Xeon).", "r²SCAN single point, 16 runs (6 atoms): from 10 s (480 k-points, light settings) to 57 s (1,280 k-points) on 4 vCPUs, summing to 6.0 min.", "r²SCAN single point, 7 runs (12 atoms, spin-polarised, light settings): from 18 s to 55 s (both of those: 240 k-points) on 16 vCPUs, summing to 3.4 min.", "r²SCAN relaxation, 6 runs (6 atoms): from 11 s (200 k-points, spin-polarised, 5 steps) to 64 s (486 k-points, spin-polarised, 12 steps) on 16 vCPUs, summing to 2.6 min.", "r²SCAN single point with band energies (6 atoms, 576 k-points, bands at 828 k-points): 16 s on 16 vCPUs (AMD EPYC).", "Together these used 2.1 vCPU-hours."]}}